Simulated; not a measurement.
{"formula": "Cu2ZnSiS4", "space_group": "Pc", "property": "elastic stiffness", "method": {"name": "r²SCAN, from the stresses under strains of about 1% with the atoms relaxed, at 0 K", "program": "dft", "known_error": "In our tests of r²SCAN on semiconductors and insulators without moments, the bulk modulus was typically 6% from the measured one (167 crystals), and the shear modulus 4%, mostly too high (57)."}, "notes": ["The constants are the independent ones, in Voigt's notation, with x along a and y in the plane of a and b.", "The first three moduli are a polycrystal's, as Hill's means of Reuss's and Voigt's bounds, and they give the sound speeds and the Debye temperature. The hydrostatic bulk modulus is a single crystal's, in the limit of zero pressure. The minimum conductivity is Cahill's estimate of what vibrations alone would carry in the same solid fully disordered, at high temperature, and isn't the crystal's.", "An elastically stable crystal can still have unstable vibrations.", "The remaining notes are on the crystal's structure and ground state.", "r²SCAN puts Cu's and Ag's filled d levels too high, so such a compound's gap is typically 0.6 to 1.1 eV too narrow, and can close."], "structure": {"cell": {"a": 6.111, "b": 6.368, "c": 9.575, "beta": 129.64}, "sites": [["Cu", "2a", 0, 0.154, 0], ["Cu", "2a", 0.2452, 0.3287, 0.7503], ["Zn", "2a", 0.7465, 0.3254, 0.2463], ["Si", "2a", 0.5031, 0.1733, 0.4987], ["S", "2a", 0.1562, 0.1751, 0.503], ["S", "2a", 0.376, 0.3298, 0.2584], ["S", "2a", 0.6206, 0.1424, 0.9944], ["S", "2a", 0.8623, 0.3262, 0.7395]], "relaxed_in": "r²SCAN", "starting_structure": "a calculated one from the Materials Project"}, "values": {"bulk_modulus_GPa": 86.0, "shear_modulus_GPa": 38.6, "young_modulus_GPa": 101, "poisson_ratio": 0.3, "elastically_stable": true, "elastic_constants_GPa": {"C11": 176, "C12": 51.0, "C13": 48.9, "C22": 139, "C23": 64.4, "C33": 133, "C44": 36.7, "C55": 34.1, "C66": 32.3, "C15": 0.1, "C25": 0.2, "C35": -0.2, "C46": 0.1}, "density_g_per_cm3": 4.04, "hydrostatic_bulk_modulus_GPa": 85.8, "bulk_modulus_bounds_GPa": [85.8, 86.3], "shear_modulus_bounds_GPa": [37.7, 39.5], "universal_anisotropy_index": 0.25, "bulk_over_shear_modulus": 2.23, "young_moduli_along_x_y_z_GPa": [151, 103, 99.2], "linear_compressibilities_along_x_y_z_per_TPa": [3.32, 3.96, 4.37], "longitudinal_sound_speed_km_per_s": 5.84, "transverse_sound_speed_km_per_s": 3.09, "mean_sound_speed_km_per_s": 3.46, "debye_temperature_K": 393, "minimum_lattice_thermal_conductivity_W_per_m_K": 0.98}, "measured": ["Measured on Cu2ZnSiS4 (orthorhombic wurtz-stannite, Pmn21): density 3.94 g/cm³ (observed).", "Measured on Cu2ZnSiS4 (orthorhombic wurtz-stannite, Pmn21): density 3.97 g/cm³ (calculated from X-ray cell)."], "ground_state": {"method": "r²SCAN", "program": "dft", "energy_above_hull_meV_per_atom": 0, "magnetic_order": "none"}, "run_times": {"this_property": ["r²SCAN relaxation in a fixed cell for the elastic constants, 9 runs (16 atoms, 72 k-points): from 18 s (3 steps) to 2.2 min (6 steps) on 16 vCPUs (AMD EPYC), summing to 9.4 min."]}}